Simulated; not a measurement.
{"formula": "Y2MgS4", "space_group": "Cmc2_1", "property": "effective masses", "method": {"name": "r²SCAN without spin–orbit coupling or phonons, as the bare bands' conductivity masses, averaged over each edge's carriers at 300 K", "program": "The DFT code and BoltzTraP2 26.3.1", "known_error": "In our tests against HSE06 with spin–orbit coupling, r²SCAN's mean masses were 8% off for the electrons of 12 semiconductors and 13% off for the holes of nine, which were mostly too light."}, "notes": ["A carrier's mass is the harmonic mean over directions.", "The distance to the next band is the least at one k-point, among the states within 0.1 eV of the edge.", "Coordinates of k are in the reciprocal axes of the conventional cell.", "The remaining notes are on the crystal's structure and ground state.", "The gap in r²SCAN is typically 20 to 30% too narrow, by our tests."], "caution": "The crystal's structure or ground state is in some doubt; see the notes after the results.", "values": {"electron_mass_mₑ": 0.53, "electron_masses_by_direction_mₑ": {"along a": 0.33, "along b": 0.66, "along c": 0.87}, "electron_density_of_states_mass_mₑ": 0.56, "effective_density_of_conduction_states_at_300_K_per_cm3": 1e+19, "conduction_bottom_at": "zone-boundary point k = (0, 1, 0)", "distance_to_the_next_conduction_band_eV": 0.34, "hole_mass_mₑ": 0.86, "hole_masses_by_direction_mₑ": {"along c": 0.44, "along b": 1.3, "along a": 2.4}, "hole_density_of_states_mass_mₑ": 1.5, "effective_density_of_valence_states_at_300_K_per_cm3": 4.6e+19, "valence_top_at": "near k = (0.1, 0, 0)", "distance_to_the_next_valence_band_eV": 0.18}, "structure": {"cell": {"a": 3.784, "b": 12.481, "c": 12.851}, "sites": [["Y", "4a", 0, 0.1184, 0], ["Y", "4a", 0, 0.3612, 0.2028], ["Mg", "4a", 0, 0.3751, 0.8394], ["S", "4a", 0, 0.013, 0.7903], ["S", "4a", 0, 0.2604, 0.3896], ["S", "4a", 0, 0.2901, 0.6504], ["S", "4a", 0, 0.4633, 0.0177]], "relaxed_in": "r²SCAN", "starting_structure": "a calculated one from the Materials Project"}, "ground_state": {"method": "r²SCAN", "program": "dft", "energy_above_hull_meV_per_atom": 20, "magnetic_order": "none"}, "notes_on_the_results": {"notes": ["The remaining notes are on the crystal's structure and ground state.", "Another structure of this formula, one from the Materials Project in space group Fd-3m, lies 9 meV per atom below the crystal."]}, "run_times": {"this_property": ["r²SCAN single point with band energies, 6 runs (14 atoms, 40 k-points): from 10 s (bands at 50 k-points) to 21 s (bands at 320 k-points) on 16 vCPUs (AMD EPYC), summing to 94 s.", "r²SCAN single point with band energies (14 atoms, 40 k-points, bands at 1 k-point): 11 s on 4 vCPUs (AMD EPYC).", "BoltzTraP2, band interpolation and Boltzmann transport (14 atoms, 6 bands, 531 irreducible k-points): 19 s on 4 vCPUs (AMD EPYC).", "Together these used 27 vCPU-minutes."]}}